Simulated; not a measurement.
{"material": "AlN with Zr on 6.25% of the cation sites and compensating vacancies on 2.08% of the cation sites, as a (0001) film at +1% biaxial strain", "series": ["AlN with 3 X on cation sites and 1 cation vacancy, in a cell of 48 formula units, as a film at +1% strain: the element X changes", "AlN with 3 Zr on cation sites and 1 cation vacancy, in a cell of 48 formula units, as a film: the strain changes"], "method": "Plane-wave PAW DFT in our DFT code, with static nuclei, in a neutral periodic cell of 48 formula units, Al44Zr3N48. Structures were searched with the learned potential PET-MAD, which also proposed the steps, and relaxed on r²SCAN+rVV10's forces at the k-point (¼, ¼, ¼). Values in r²SCAN, PBEsol and LDA are each relaxed again in that functional, on its own lattice, and HSE06's are single points on the r²SCAN+rVV10 structures. Energies, gaps and charges are taken on four k-points that include Γ, after a search for lower electronic states, which also tries spin in the main method, and in the others if the gap is narrow. A gap is between the last filled and the first empty level there, a defect's included. The smooth cutoff is centred at 570 eV, or 510 eV in HSE06. The film is a bulk cell with no surfaces, whose plane is held at this strain from the same composition's stress-free wurtzite phase (positive is tensile). Its height is free. The cations are in one fixed quasi-random arrangement. Coordinations are Hoppe's effective ones, with their weighted bond lengths. The dopants' and vacancies' sites aren't searched again in the reversed state, so it can differ in energy. Uniform reversal is a climbing elastic band on which the columns of atoms along c are held in step. The atoms are otherwise free. A barrier is its top over the starting state. That top wasn't tested for a second unstable direction, so a lower way may lie beside it. The polarisation is half the charge that a reversal moves along c, by Berry phases. Those phases, and the images' and the reversed state's energies, are at (¼, ¼, ¼). The steepest slope is the field along c at which the band's own path would run downhill throughout. Nothing is relaxed in a field, so it only estimates the intrinsic coercive field. Real films switch by nuclei and moving walls, at lower fields. The free path holds no atoms, and its barrier depends on the cell's size. It was searched with PET-MAD, on which its way between the saddles rests. The other methods have only the saddle that is highest in the main one.", "known_errors": ["The checks against measurements give mean differences, for r²SCAN+rVV10 unless another method is named. Our marks were set beforehand. A value's is in brackets, and changes between compositions or stresses have to be within 50% of their size, with 80% going the right way.", "The polarisation, against the remanent one of AlScN, AlBN, AlYN, AlGdN, GaScN and ZnMgO films: 7% off on 15 values (mark 10%); the changes are 37% off; 6 of 6 go the right way. This met our marks.", "The steepest slope of a uniform reversal's energy against its polarisation, in stress-free cells, against alloy films' coercive fields: 4.0 times as large on 9 values (mark 50%). This missed our marks. In clamped AlScN it's 6 times. Films switch by nuclei and moving walls.", "That slope's relative changes, against those of coercive fields: the changes are 39% off; 12 of 14 go the right way. This met our marks.", "Barriers have no measured values. Other dopants weren't checked, nor the effects of vacancies.", "VASP's r²SCAN+rVV10 differs by 1% on 6 barriers (of 228 meV per formula unit on average).", "In undoped crystals, on 24 barriers (of 409 meV per formula unit on average), the differences from the RPA are 3% for r²SCAN+rVV10, 4% for r²SCAN, 8% for PBEsol, 4% for LDA and 2% for HSE06.", "The free path is searched twice, the second time harder, and the lower sound one is kept. ", "Our DFT code warns that the Berry phases' mesh is coarse, but 2×2×4 k-points changed 7 polarisations by 0.2% at most.", "Another quasi-random arrangement of the dopants changed 12 uniform barriers by 4% on average, and 19 meV per formula unit at most."], "starting_state": {"r²SCAN+rVV10": {"a_A": 3.18, "c_A": 4.921, "c_over_a": 1.547, "mean_u": 0.391, "least_and_most_buckling_of_a_column_A": [0.32, 0.6], "volume_per_cation_site_A3": 21.56, "by_element": {"Al": {"coordination": 4.0, "bond_A": 1.901, "bader_charge_e": 2.5}, "Zr": {"coordination": 4.0, "bond_A": 2.066, "bader_charge_e": 2.32}, "N": {"coordination": 3.9, "bond_A": 1.907, "bader_charge_e": -2.44}}, "mean_stress_in_the_plane_GPa": 4.2}, "gap_eV": {"r²SCAN+rVV10": 2.88, "HSE06": 3.73}}, "uniform_reversal": {"by the layered hexagonal structure": {"motion": "Each buckled layer flattens, and buckles the other way.", "barrier_meV_per_formula_unit": {"r²SCAN+rVV10": 263.7, "r²SCAN": 270.9, "PBEsol": 228.5, "LDA": 230.1, "HSE06": 259.8}, "polarisation_uC_per_cm2": {"r²SCAN+rVV10": 120.5, "r²SCAN": 120.6, "PBEsol": 118.8, "LDA": 120.3}, "steepest_slope_as_a_field_there_and_back_MV_per_cm": {"r²SCAN+rVV10": [26.7, 26.8], "r²SCAN": [27.2, 27.2], "PBEsol": [23.4, 23.4], "LDA": [24.0, 24.1]}, "reversed_state's_energy_meV_per_formula_unit": {"r²SCAN+rVV10": 0.1, "r²SCAN": 0.1, "PBEsol": 0.1, "LDA": 0.1}, "r²SCAN+rVV10": {"anions'_mean_travel_against_the_cations_A": 1.077, "effective_charge_of_an_anion_over_that_travel_e": -3.01, "images": {"charge_switched_uC_per_cm2": [0.0, 8.2, 20.0, 35.9, 56.9, 85.6, 120.6, 156.4, 184.2, 205.2, 221.1, 232.9, 241.0], "energy_meV_per_formula_unit": [0.0, 14.7, 55.0, 110.8, 174.2, 236.0, 263.8, 234.7, 174.8, 111.4, 55.3, 14.9, 0.1], "largest_force_left_eV_per_A": 0.04}}, "top": {"r²SCAN+rVV10": {"a_A": 3.18, "c_A": 4.381, "c_over_a": 1.377, "mean_u": 0.5, "least_and_most_buckling_of_a_column_A": [-0.06, 0.06], "volume_per_cation_site_A3": 19.19, "by_element": {"Al": {"coordination": 3.8, "bond_A": 1.862, "bader_charge_e": 2.53}, "Zr": {"coordination": 4.3, "bond_A": 2.034, "bader_charge_e": 2.31}, "N": {"coordination": 3.7, "bond_A": 1.869, "bader_charge_e": -2.46}}, "mean_stress_in_the_plane_GPa": -22.5}, "gap_eV": {"r²SCAN+rVV10": 2.88, "HSE06": 3.65}}}}, "lowest_free_path_found": {"search": "PET-MAD relaxed 10 paths, towards 1 reversed state. The one that was kept, by its r²SCAN+rVV10 top, began as the route by the layered hexagonal structure, taken by single columns. It has 21 high summits in PET-MAD, of which r²SCAN+rVV10 refined 1.", "barrier_meV_per_formula_unit": {"r²SCAN+rVV10": 75.3, "r²SCAN": 73.1, "PBEsol": 72.7, "LDA": 74.7, "HSE06": 73.0}, "r²SCAN+rVV10": {"barrier_eV_per_cell": 3.61, "barrier_over_the_lowest_uniform_one": 0.29, "columns_at_the_top": {"under a fifth of the way": 8, "on their way": 1, "over four fifths of the way": 15}}, "top": {"r²SCAN+rVV10": {"a_A": 3.18, "c_A": 4.944, "c_over_a": 1.554, "mean_u": 0.5322, "least_and_most_buckling_of_a_column_A": [-0.62, 0.59], "volume_per_cation_site_A3": 21.66, "by_element": {"Al": {"coordination": 3.9, "bond_A": 1.892, "bader_charge_e": 2.5}, "Zr": {"coordination": 4.1, "bond_A": 2.083, "bader_charge_e": 2.35}, "N": {"coordination": 3.8, "bond_A": 1.898, "bader_charge_e": -2.44}}, "mean_stress_in_the_plane_GPa": 1.9}, "gap_eV": {"r²SCAN+rVV10": 2.66, "HSE06": 3.51}}}, "changes": {"from": "AlN with Zr on 6.25% of the cation sites and compensating vacancies on 2.08% of the cation sites, as a (0001) film at 0% biaxial strain", "the barrier to uniform reversal by the layered hexagonal structure, in meV per formula unit": {"r²SCAN+rVV10": -66.1, "r²SCAN": -64.9, "PBEsol": -63.9, "LDA": -66.6, "HSE06": -65.1, "methods_agree_on_the_sign": "yes"}, "the barrier on the lowest free path found, in meV per formula unit": {"r²SCAN+rVV10": -5.7, "r²SCAN": -5.3, "PBEsol": -6.2, "LDA": -6.5, "HSE06": -5.4, "methods_agree_on_the_sign": "yes"}, "the polarisation that reverses by the layered hexagonal structure, in μC/cm²": {"r²SCAN+rVV10": -5.2, "r²SCAN": -5.1, "PBEsol": -5.4, "LDA": -5.6, "methods_agree_on_the_sign": "yes"}}, "r²SCAN+rVV10_structure_at_the_top_by_the_layered_hexagonal_structure": {"cell_A": [[9.541, 0.0, 0.0], [0.0, 11.017, 0.0], [0.0, 0.0, 8.762]], "fractional_positions": {"Al": "0.9998 0.0027 0.9722; 0.1639 0.2549 0.9734; 0.0008 0.1681 0.2207; 0.1630 0.4194 0.2228; 0.9965 0.0024 0.4716; 0.1631 0.2570 0.4733; 0.9999 0.1694 0.7244; 0.1639 0.4198 0.7246; 0.9981 0.5007 0.9728; 0.1654 0.7474 0.9711; 0.0022 0.6649 0.2228; 0.1622 0.9141 0.2112; 0.9945 0.4972 0.4730; 0.1625 0.7453 0.4729; 0.0004 0.6643 0.7206; 0.1615 0.9154 0.7327; 0.3307 0.9998 0.9722; 0.5014 0.2463 0.9853; 0.3292 0.1693 0.2111; 0.5001 0.4133 0.2173; 0.5031 0.2534 0.4653; 0.3307 0.1684 0.7362; 0.3303 0.5020 0.9859; 0.4971 0.7497 0.9591; 0.3297 0.6684 0.2253; 0.5007 0.9169 0.2090; 0.3340 0.5001 0.4650; 0.5041 0.7454 0.4798; 0.3295 0.6698 0.7192; 0.5025 0.9168 0.7331; 0.6692 0.9987 0.9724; 0.8334 0.2475 0.9726; 0.6688 0.1644 0.2221; 0.8317 0.4118 0.1955; 0.6711 0.9994 0.4708; 0.8339 0.2513 0.4725; 0.6696 0.1627 0.7236; 0.8347 0.4173 0.7501; 0.8381 0.7537 0.9590; 0.8365 0.9188 0.2212; 0.6744 0.4961 0.4727; 0.8342 0.7504 0.4791; 0.6720 0.6681 0.7278; 0.8361 0.9192 0.7209", "Zr": "0.3322 0.0005 0.4723; 0.5091 0.4210 0.7479; 0.6687 0.6569 0.1964", "N": "0.0018 0.0025 0.2211; 0.1656 0.2526 0.2218; 0.0018 0.1673 0.4740; 0.1652 0.4212 0.4710; 0.0011 0.0029 0.7227; 0.1669 0.2532 0.7249; 0.0026 0.1664 0.9711; 0.1661 0.4197 0.9763; 0.9964 0.5007 0.2196; 0.1653 0.7498 0.2220; 0.9981 0.6636 0.4736; 0.1527 0.9095 0.4714; 0.9999 0.5002 0.7263; 0.1644 0.7517 0.7218; 0.0003 0.6674 0.9696; 0.1650 0.9152 0.9726; 0.3309 0.0002 0.2168; 0.4990 0.2443 0.2232; 0.3316 0.1805 0.4733; 0.4986 0.4170 0.4687; 0.3308 0.9991 0.7277; 0.5014 0.2372 0.7256; 0.3299 0.1659 0.9742; 0.4884 0.4106 0.9834; 0.3323 0.5021 0.2261; 0.4894 0.7544 0.2194; 0.3330 0.6686 0.4727; 0.5122 0.9103 0.4725; 0.3240 0.5071 0.7231; 0.4985 0.7503 0.7213; 0.3319 0.6678 0.9718; 0.4982 0.9184 0.9694; 0.6669 0.9973 0.2200; 0.8341 0.2453 0.2198; 0.6667 0.1649 0.4709; 0.8382 0.4113 0.4727; 0.6682 0.9974 0.7233; 0.8319 0.2486 0.7252; 0.6666 0.1634 0.9750; 0.8405 0.4105 0.9728; 0.6681 0.4827 0.2457; 0.8458 0.7557 0.2207; 0.6695 0.6675 0.4758; 0.8348 0.9174 0.4712; 0.6839 0.5073 0.6991; 0.8384 0.7542 0.7190; 0.6683 0.6794 0.9611; 0.8364 0.9193 0.9709"}}, "run_times": ["one route's r²SCAN+rVV10 relaxations and elastic bands in our DFT code, with starts and steps from PET-MAD (95 atoms): 471 s on 8 vCPUs (AMD EPYC 9755).", "a search for paths with PET-MAD, and its r²SCAN+rVV10 saddles in our DFT code, 2 runs (95 atoms): 2,116 to 4,677 s each on 16 vCPUs (Intel Xeon 6975P-C).", "r²SCAN+rVV10 single points in our DFT code, with a search for lower electronic states and Bader charges (95 atoms): 392 s on 8 vCPUs (AMD EPYC 9755).", "the phases, bands and saddle relaxed again in r²SCAN, in our DFT code, with steps from PET-MAD (95 atoms): 407 s on 8 vCPUs (AMD EPYC 9755).", "r²SCAN single points in our DFT code, with a search for lower electronic states (95 atoms): 142 s on 8 vCPUs (AMD EPYC 9755).", "the phases, bands and saddle relaxed again in PBEsol, in our DFT code, with steps from PET-MAD (95 atoms): 307 s on 8 vCPUs (AMD EPYC 9755).", "PBEsol single points in our DFT code, with a search for lower electronic states (95 atoms): 51 s on 8 vCPUs (AMD EPYC 9755).", "the phases, bands and saddle relaxed again in LDA, in our DFT code, with steps from PET-MAD (95 atoms): 247 s on 8 vCPUs (AMD EPYC 9755).", "LDA single points in our DFT code, with a search for lower electronic states (95 atoms): 33 s on 8 vCPUs (AMD EPYC 9755).", "HSE06 single points in our DFT code, with a search for lower electronic states (95 atoms): 23 s on one H100.", "r²SCAN+rVV10 single points in our DFT code, with a search for lower electronic states and Berry phases (95 atoms): 346 s on 8 vCPUs (AMD EPYC 9755).", "r²SCAN single points in our DFT code, with a search for lower electronic states and Berry phases (95 atoms): 391 s on 8 vCPUs (AMD EPYC 9755).", "PBEsol single points in our DFT code, with a search for lower electronic states and Berry phases (95 atoms): 75 s on 8 vCPUs (AMD EPYC 9755).", "LDA single points in our DFT code, with a search for lower electronic states and Berry phases (95 atoms): 61 s on 8 vCPUs (AMD EPYC 9755)."]}